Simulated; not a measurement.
{"formula": "MnSn2F6", "space_group": "P-3m1", "property": "effective masses", "method": {"name": "r²SCAN+U+rVV10 without spin–orbit coupling or phonons, as the bare bands' conductivity masses, averaged over each edge's carriers at 300 K", "program": "The DFT code and BoltzTraP2 26.3.1", "known_error": "We have no test on magnets, whose masses depend strongly on the functional and the U."}, "notes": ["A carrier's mass is the harmonic mean over directions.", "The distance to the next band is the least at one k-point, among the states within 0.1 eV of the edge.", "A density-of-states mass is that of one band with both spins which would hold as many carriers.", "Spin–orbit coupling on its heavy atoms can change the masses markedly.", "The moments are held in their order, which a real crystal may have lost at 300 K. Another order, even of nearly the same energy, can halve or double a heavy mass.", "These masses can depend strongly on the U, and with the same U two codes differed by a quarter in one of our tests. Real carriers in such a crystal may hop as small polarons, which are left out.", "The remaining notes are on the crystal's structure and ground state.", "In our tests on five chlorides and bromides, the gap in r²SCAN with a U was up to 1.5 eV too narrow. We have tested no fluoride, whose gap may be several eV too narrow.", "r²SCAN+U+rVV10 can choose the wrong magnetic order, or give one to a crystal that really has none."], "caution": "The crystal's structure or ground state is in some doubt; see the notes after the results.", "structure": {"cell": {"a": 5.978, "c": 4.382}, "sites": [["Mn", "1a", 0, 0, 0], ["Sn", "2d", "1/3", "2/3", 0.4422], ["F", "6i", 0.1757, 0.8243, 0.7478]], "relaxed_in": "r²SCAN+U+rVV10 (U = 1.7 eV on Mn)", "starting_structure": "a calculated one from the Alexandria database"}, "values": {"electron_mass_mₑ": 0.65, "electron_masses_by_direction_mₑ": {"in the ab plane": 0.59, "along c": 0.84}, "electron_density_of_states_mass_mₑ": 0.65, "effective_density_of_conduction_states_at_300_K_per_cm3": 1.3e+19, "conduction_bottom_at": "K", "distance_to_the_next_conduction_band_of_its_spin_eV": 1.34, "distance_to_the_conduction_bottom_of_the_other_spin_eV": 0.18, "hole_mass_mₑ": 2.6, "hole_masses_by_direction_mₑ": {"in the ab plane": 2.1, "along c": 5.1}, "hole_density_of_states_mass_mₑ": 3.9, "effective_density_of_valence_states_at_300_K_per_cm3": 1.9e+20, "valence_top_at": "L", "distance_to_the_next_valence_band_of_its_spin_eV": 0.04, "distance_to_the_valence_top_of_the_other_spin_eV": 0.79}, "ground_state": {"method": "r²SCAN+U+rVV10", "program": "dft", "energy_above_hull_meV_per_atom": 75, "magnetic_order": "ferromagnetic", "kind_of_order_is_decided_in_this_method": false}, "notes_on_the_results": {"notes": ["The remaining notes are on the crystal's structure and ground state.", "The magnetic order is undecided, since the lowest states are too close to rank with confidence.", "The gap depends on the order: in r²SCAN+U+rVV10 and on the same k-points, another state, with opposed spins and no net moment, has a gap that is 0.22 eV wider."]}, "run_times": {"this_property": ["r²SCAN+U+rVV10 single point with band energies, 5 runs (9 atoms, 480 k-points, spin-polarised): from 8 s (bands at 62 k-points) to 27 s (bands at 230 k-points) on 16 vCPUs (Intel Xeon), summing to 84 s.", "BoltzTraP2, band interpolation and Boltzmann transport (9 atoms, 4 bands, 355 irreducible k-points): 7 s on 4 vCPUs (AMD EPYC).", "Together these used 23 vCPU-minutes."]}}